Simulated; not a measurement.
{"formula": "Na5P3O10", "space_group": "C2/c", "property": "relaxed structure and formation energy", "method": {"name": "r²SCAN", "program": "dft", "known_error": "On oxides and halides in our tests, it missed measured formation enthalpies by 0.07 eV per atom and volumes by 1% on average. Its competing phases and elements may have used any of our builds. Put on one zero, their energies agreed within 0.13 meV per atom in nine of ten, but about one magnetic run in fifty ended in another state."}, "notes": ["The hull is built from a list of measured and predicted phases of these elements, in the same method. Most of those were relaxed by a learned potential and then loosely by DFT, which in a few left the potential's cell as it was.", "A label such as Na1 counts that element's sites, in the structure's order.", "The formation energy is relative to bcc Na, black P (measured enthalpies usually start from red P or else from white P, which lies higher) and O₂ molecules.", "A real form can lie above another if it is made at high pressure or temperature. DFT can also misrank two forms, as r²SCAN puts rutile above anatase, and hcp Co above bcc.", "The gap in r²SCAN is typically 20 to 30% too narrow, by our tests."], "structure": {"cell": {"a": 9.645, "b": 5.332, "c": 18.49, "beta": 97.05}, "sites": [["Na", "4c", 0.25, 0.25, 0], ["Na", "8f", 0.0774, 0.2693, 0.5654], ["Na", "8f", 0.2148, 0.3228, 0.8254], ["P", "4e", 0, 0.1013, 0.25], ["P", "8f", 0.0801, 0.2268, 0.4008], ["O", "8f", 0.0496, 0.2895, 0.0638], ["O", "8f", 0.0417, 0.3028, 0.3137], ["O", "8f", 0.115, 0.0502, 0.9032], ["O", "8f", 0.1258, 0.0424, 0.7338], ["O", "8f", 0.2022, 0.3978, 0.4251]], "relaxed_in": "r²SCAN", "before_relaxation": {"source": "a measured one from the Crystallography Open Database", "space_group": "C2/c", "cell": {"a": 9.61, "b": 5.34, "c": 18.427, "beta": 96.92}, "sites": [["Na", "4c", 0.25, 0.25, 0], ["Na", "8f", 0.079, 0.215, 0.571], ["Na", "8f", 0.219, 0.302, 0.826], ["P", "4e", 0, 0.095, 0.25], ["P", "8f", 0.08, 0.227, 0.4], ["O", "8f", 0.044, 0.217, 0.062], ["O", "8f", 0.049, 0.302, 0.312], ["O", "8f", 0.12, 0.04, 0.905], ["O", "8f", 0.126, 0.056, 0.733], ["O", "8f", 0.19, 0.421, 0.42]]}}, "values": {"formation_energy_eV_per_atom": -2.414, "energy_above_hull_meV_per_atom": 7, "cohesive_energy_eV_per_atom": 4.86, "band_gap_eV": 5.45, "gap_is_direct": false, "least_direct_gap_eV": 5.53, "density_g_per_cm3": 2.59, "volume_Å3_per_atom": 13.11, "magnetic_order": "none", "dimensions_of_bonding": 3, "is_polar": false, "nearest_neighbours_Å": {"P–O": 1.5, "Na–O": 2.29}, "neighbours": {"Na1": "6 O (4 at 2.34 and 2 at 2.39 Å) [NaO₆ octahedron, angles 82 to 98°]", "Na2": "6 O (4 at 2.29 to 2.55 and 2 at 2.99 to 3.07 Å) [3 more O at 3.25 to 3.32 Å]", "Na3": "6 O (5 at 2.31 to 2.59 and 1 at 2.93 Å) [1 more O at 3.26 Å]", "P1 and P2": "4 O at 1.50 to 1.66 Å", "O1": "1 P at 1.52 Å and 5 Na (3 at 2.37 to 2.55 and 2 at 2.93 to 2.99 Å)", "O2": "2 P at 1.61 and 1.66 Å (124° apart) and 1 Na at 2.59 Å", "O3 and O5": "1 P at 1.51 Å and 3 Na at 2.29 to 2.39 Å", "O4": "1 P at 1.50 Å and 2 Na at 2.31 and 2.34 Å"}, "shortest_distances_of_other_pairs_Å": {"Na–P": 3.05, "Na–Na": 3.23}, "lowest_mixture_of_other_formulas": [{"formula": "Na4P2O7", "space_group": "P2_12_12_1", "share_of_atoms": 0.722, "formation_energy_eV_per_atom": -2.422, "structure_is_from": "the Materials Project"}, {"formula": "NaPO3", "space_group": "P-1", "share_of_atoms": 0.278, "formation_energy_eV_per_atom": -2.407, "structure_is_from": "the Materials Project"}], "energy_above_that_mixture_meV_per_atom": 4}, "measured": ["Measured at an unlisted temperature: a = 9.610 Å, b = 5.340 Å, c = 18.427 Å and β = 96.92° (Corbridge, Acta Crystallographica 13, 263, 1960; COD 2310801). The relaxed volume is 0.5% larger. In the measured cell, the relaxed fractional coordinates put the farthest atom 0.39 Å from its measured place. One Na atom's 4 nearest O in the measured crystal lie at a mean of 2.37 Å, and in the relaxed one the same atoms lie at a mean of 2.54 Å. Either the calculation or the measurement may be at fault, since published coordinates are often much less sure than the cell.", "Measured on Na5P3O10 (phase not stated): density 2.52 g/cm³.", "Measured on Na5P3O10 (phase not stated): density 2.55 g/cm³.", "Measured: formation enthalpy -1059.1 kcal/mol, or -2.5515 eV/atom (II, 298 K).", "Measured: formation enthalpy -1054 kcal/mol (form II, 298 K).", "Measured: formation enthalpy -1054 kcal/mol, or -2.5392 eV/atom (form II, 298 K).", "Measured: volume 13.08 Å³/atom (diffraction).", "Measured: volume 13.04 Å³/atom (diffraction)."], "notes_on_the_results": {"notes": ["DFT reaches this structure both by itself and after a learned potential has taken the relaxation's first steps. No distortion of lower symmetry was looked for, except any that an order of spins or orbitals brings, so the crystal may be unstable against one.", "Through its 6 O, Na1 shares faces with 2 Na, edges with 6 Na, and corners with 6 P. Through its 6 O, Na2 shares edges with 7 Na and 2 P, and corners with 6 Na (Na–O–Na 97 to 168°) and 2 P. Through its 6 O, Na3 shares a face with 1 Na, edges with 1 Na and 1 P, and corners with 6 Na (Na–O–Na 97 to 153°) and 5 P. Through its 4 O, P1 shares corners with 6 Na and 2 P (P–O–P 124°). Through its 4 O, P2 shares edges with 3 Na, and corners with 7 Na and 1 P (P–O–P 124°).", "The crystal lies 7 meV per atom above another structure of this formula, a measured one (COD 2310553) in space group C2/c too but with its atoms arranged differently. That structure has a formation energy of −2.420 eV per atom and 12.9 Å³ per atom, and is listed with 36 atoms in its primitive cell. On its own mesh of k-points, that structure's gap is 5.4 eV in r²SCAN.", "The relaxed crystal is itself among the listed phases, one from the Materials Project, and the Materials Project or the COD lists a sample in its space group.", "No moments survive from a start with parallel spins.", "The band gap is indirect, from the zone-boundary point k = (0.5, 0.5, −0.5) to Γ. The least direct gap lies at Γ. Here k is in the reciprocal axes of the conventional cell."]}, "run_times": {"relaxation_and_ground_state": ["The learned potential PET-MAD, first guess at the structure, which DFT may not use (36 atoms): 10 s on 4 vCPUs (AMD EPYC).", "r²SCAN single point, 3 runs (36 atoms): from 10 s (24 k-points, spin-polarised) to 12 s (80 k-points) on 16 vCPUs (AMD EPYC), summing to 32 s.", "r²SCAN relaxation, 2 runs (36 atoms): 13 s (15 k-points, 8 steps) and 14 s (24 k-points, 7 steps) on 16 vCPUs (AMD EPYC).", "r²SCAN single point with band energies, 2 runs (36 atoms, 24 k-points): 10 s (bands at 13 k-points) and 16 s (bands at 42 k-points) on 16 vCPUs (AMD EPYC).", "Together these used 23 vCPU-minutes."]}}